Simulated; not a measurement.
{"formula": "Rb2UO2I4", "space_group": "C2/m", "property": "spin–orbit splittings at the band edges", "method": {"name": "r²SCAN with spin–orbit coupling", "program": "dft", "known_error": "In our tests on 11 semiconductors with no atom heavier than tellurium, r²SCAN's split-off energies were typically 5% under the measured ones (in Carrier and Wei, arXiv:cond-mat/0403409), while its gaps are usually too narrow, and its spin splittings have had only one test against measurement (Sakano et al., arXiv:1205.3005)."}, "notes": ["The bands, and so the gap, were made self-consistent with spin–orbit coupling, with no atom moved.", "The crystal has an inversion, which with time reversal keeps every level twofold, so no band's spins are split.", "Coordinates of k are in the reciprocal axes of the conventional cell.", "The remaining notes are on the crystal's structure and ground state.", "Where empty 5f levels set the gap, that in r²SCAN+rVV10 can be far narrower than a hybrid functional's, and we haven't tested it against measurement.", "With spin–orbit coupling a gap in r²SCAN+rVV10 is usually too narrow, so it needn't be nearer the real one than the gap without."], "values": {"r²SCAN_gap_without_the_coupling_eV": 1.47, "r²SCAN_gap_with_the_coupling_eV": 1.22, "valence_top_at": "near k = (0.35, 0, 0.31)", "conduction_bottom_at": "zone-boundary point k = (0.5, 0.5, 0)", "valence_spin_splitting_meV": 0, "valence_spin_splitting_coefficient_α_eV_Å": 0, "conduction_spin_splitting_meV": 0, "conduction_spin_splitting_coefficient_α_eV_Å": 0}, "structure": {"cell": {"a": 12.366, "b": 8.461, "c": 6.387, "beta": 97.51}, "sites": [["Rb", "4i", 0.3461, 0, 0.196], ["U", "2a", 0, 0, 0], ["O", "4i", 0.1168, 0, 0.8665], ["I", "8j", 0.1129, 0.2591, 0.2815]], "relaxed_in": "r²SCAN+rVV10", "starting_structure": "a calculated one from the Alexandria database"}, "ground_state": {"method": "r²SCAN+rVV10", "program": "dft", "energy_above_hull_meV_per_atom": 67, "magnetic_order": "none"}, "notes_on_the_results": {"notes": ["Without the coupling, neither edge is a threefold level that lies clear of the other bands, so no split-off energy is given."]}, "run_times": {"this_property": ["r²SCAN single point, 2 runs (9 atoms): 13 s (30 k-points) and 34 s (120 k-points) on 4 vCPUs (Intel Xeon).", "r²SCAN single point with band energies (9 atoms, 30 k-points, bands at 75 k-points): 10 s on 16 vCPUs (Intel Xeon).", "r²SCAN single point with band energies (9 atoms, 30 k-points, bands at 26 k-points): 17 s on 4 vCPUs (Intel Xeon).", "r²SCAN+SOC single point with band energies (9 atoms, 30 k-points, with a search for the band edges over many further k-points): 17 s on 16 vCPUs (Intel Xeon).", "Together these used 11 vCPU-minutes."]}}